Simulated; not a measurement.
{"formula": "Ti6RhPd", "space_group": "Cmmm", "property": "altermagnetism and spin splitting", "method": {"name": "r²SCAN", "program": "dft", "known_error": "Its classing of a given order agreed with a second analysis for all 137 antiferromagnets in our tests, so it is as sure as the calculated order and structure."}, "notes": ["The remaining notes are on the crystal's structure and ground state.", "r²SCAN can give a metal moments that are too large, or that the real one lacks, and can choose the wrong order."], "caution": "The crystal's structure or ground state is in some doubt; see the notes after the results.", "structure": {"cell": {"a": 6.437, "b": 9.025, "c": 4.408}, "sites": [["Ti", "4e", 0.25, 0.25, 0], ["Ti", "4h", 0.2373, 0, 0.5], ["Ti", "4j", 0, 0.2528, 0.5], ["Rh", "2a", 0, 0, 0], ["Pd", "2b", 0.5, 0, 0]], "relaxed_in": "r²SCAN", "starting_structure": "a calculated one from the Alexandria database"}, "values": {"is_altermagnet": false, "largest_spin_moment_within_a_sphere_μB": 1.17}, "ground_state": {"method": "r²SCAN", "program": "dft", "energy_above_hull_meV_per_atom": 75, "magnetic_order": "antiferromagnetic"}, "notes_on_the_results": {"notes": ["In the calculated order, spins are opposed in all of the Ti3–Ti3 pairs at 3.22 Å and in none at 4.41 Å. An element's sites are numbered as they come in the structure. The real crystal's pattern can be another.", "It isn't an altermagnet, since an inversion takes one spin's atoms to the other's, which makes the two spins' bands the same at every k-point. None of the orders that were searched is one.", "The remaining notes are on the crystal's structure and ground state.", "Against the structure on which the magnetic orders were first compared, the lowest one's relaxation strains the crystal by up to 1.9%."]}}